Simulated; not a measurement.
{"formula": "CrPd5Au6", "space_group": "Immm", "property": "electric field gradients and quadrupole couplings", "method": {"name": "r²SCAN", "program": "our DFT code", "known_error": "These runs use our DFT code's usual PAW data, as the ground state did."}, "notes": ["The gradients are for atoms at rest. Vzz is the tensor's principal value of largest size. A coupling is the size of eQVzz/h, for the isotope's tabulated quadrupole moment Q (Stone, IAEA, INDC(NDS)-0833, 2021). A site's number counts its element's sites in the structure's order.", "Spin–orbit coupling is left out, which can move the gradients at and beside Au. In our tests it moved some heavy elements' by next to nothing, and Bi's in Bi₂Se₃ by over half.", "The gradients are those of the magnetic state, whose order, uneven filling of the orbitals or slight distortion can give a site a gradient or an asymmetry that the structure's symmetry forbids. Where it makes a site's atoms differ, the largest is given. An NQR line leaves out the hyperfine field of that order, which would split it.", "The remaining notes are on the crystal's structure and ground state.", "r²SCAN puts the magnetic metals Cr, Fe and Co too low in energy beside many of their compounds, so one that has been made can seem unstable, most of all where that element is among its competing phases.", "r²SCAN can give a metal moments that are too large, or that the real one lacks, and can choose the wrong order."], "caution": "Some of these results are doubtful; see the notes after them.", "values": {"sites": {"Cr": {"Vzz_1e21_V_per_m2": null}, "Pd1": {"Vzz_1e21_V_per_m2": null}, "Pd2": {"Vzz_1e21_V_per_m2": null}, "Pd3": {"Vzz_1e21_V_per_m2": -2.2, "asymmetry": 0.09, "isotope": "105Pd", "quadrupole_coupling_size_MHz": 35.1, "highest_NQR_line_MHz": 10.5}, "Au1": {"Vzz_1e21_V_per_m2": 4.23, "asymmetry": 0.86, "Vzz_axis": "along a", "isotope": "197Au", "quadrupole_coupling_size_MHz": 56.0, "highest_NQR_line_MHz": 31.3}, "Au2": {"Vzz_1e21_V_per_m2": 4.42, "asymmetry": 0.1, "Vzz_axis": "along its bonds to Cr and Pd", "isotope": "197Au", "quadrupole_coupling_size_MHz": 58.4, "highest_NQR_line_MHz": 29.3}}}, "structure": {"cell": {"a": 4.038, "b": 7.922, "c": 12.128}, "sites": [["Cr", "2a", 0, 0, 0], ["Pd", "2d", 0.5, 0, 0.5], ["Pd", "4i", 0, 0, 0.3322], ["Pd", "4j", 0.5, 0, 0.162], ["Au", "4h", 0, 0.2486, 0.5], ["Au", "8l", 0, 0.2506, 0.1667]], "relaxed_in": "r²SCAN", "starting_structure": "a calculated one from the Alexandria database"}, "ground_state": {"method": "r²SCAN", "program": "our DFT code", "energy_above_hull_meV_per_atom": 11, "magnetic_order": "antiferromagnetic"}, "notes_on_the_results": {"notes": ["In 10²¹ V/m², Vzz comes out as +0.23 (asymmetry 0.18) at Cr, −0.15 (asymmetry 0.93) at Pd1 and −0.1 (asymmetry 0.94) at Pd2. That isn't given as a value, since it changes much with the k-points.", "By Löwdin's projections in our DFT code, Au1's d orbitals hold 9.71 electrons, and dxy + dx²−y² − (dxz + dyz)/2 − dz² is +0.01, with z along the axis of Vzz; Au2's d orbitals hold 9.72 electrons, and dxy + dx²−y² − (dxz + dyz)/2 − dz² is +0.01, with z along the axis of Vzz. These counts move charge from anions to cations, so they compare only between sites with like neighbours, and to about 0.03 electron. A positive imbalance makes Vzz more positive, but uneven p orbitals, which aren't counted, often outweigh it.", "The gradient at Pd3 is what is left of large parts that cancel. In our repeats of gradients over 0.3 × 10²¹ V/m² that passed our other checks, our DFT code's and VASP's sizes differed by over a quarter at 3 of 36 sites of Pd.", "The gradient at Au1 and Au2 is less sure than the known error says. Those of linear gold(I) were 11 to 38% too small, and those of square-planar gold(III) up to 1.9 mm/s off, most of all where the measured one is near zero.", "At Pd3, a coarser mesh of k-points may change the gradient by up to a quarter, or by 0.04 × 10²¹ V/m² where it is small.", "Where the asymmetry is near 1, Vzz's sign and axis say little."]}, "run_times": {"this_property": ["Our DFT code, r²SCAN single point with electric field gradients (24 atoms, 504 k-points, spin-polarised): 9.4 min on 16 vCPUs (Intel Xeon).", "Our DFT code, r²SCAN single point with electric field gradients on a coarser k-mesh as a check (24 atoms, 240 k-points, spin-polarised): 2.8 min on 16 vCPUs (Intel Xeon).", "Our DFT code, r²SCAN single point (24 atoms, 240 k-points, spin-polarised): 2.1 min on 16 vCPUs (AMD EPYC).", "Together these used 3.8 vCPU-hours."]}}